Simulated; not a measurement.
{"formula": "NaMg2IO6", "space_group": "Pnnm", "property": "band gap under pressure", "method": {"name": "r²SCAN, from cells of slightly less and more volume with the shape and atoms relaxed, at 0 K", "program": "dft", "known_error": "In our tests of r²SCAN on nine mostly stiff crystals without moments, the gap's dE/d ln V was on average 1.0 eV from the measured one and its dE/dP 7 meV per GPa, though a soft crystal's error per GPa can be many times that."}, "notes": ["The slopes leave out spin–orbit coupling, which can change them.", "The remaining notes are on the crystal's structure and ground state.", "The gap in r²SCAN is typically 20 to 30% too narrow, by our tests."], "values": {"gap_slope_with_pressure_meV_per_GPa": 53.9, "gap_slope_with_log_volume_eV": -6.29, "least_direct_gap_slope_with_log_volume_eV": -6.29, "hydrostatic_bulk_modulus_GPa": 117}, "structure": {"cell": {"a": 5.214, "b": 5.381, "c": 8.169}, "sites": [["Na", "2a", 0, 0, 0], ["Mg", "4f", 0, 0.5, 0.2059], ["I", "2b", 0, 0, 0.5], ["O", "4g", 0.1913, 0.3342, 0], ["O", "8h", 0.1479, 0.2068, 0.3373]], "relaxed_in": "r²SCAN", "starting_structure": "a guess, made by putting other elements into another crystal's structure, and relaxing or resizing it with learned potentials"}, "ground_state": {"method": "r²SCAN", "program": "dft", "energy_above_hull_meV_per_atom": 0, "band_gap_eV": 3.31, "band_gap_with_spin_orbit_eV": 3.32, "magnetic_order": "none"}, "notes_on_the_results": {"notes": ["With 2% less and more volume (steps of 0.02 in ln V), and the shape and atoms relaxed, the pressure changes by +2.44 and −2.23 GPa, which is a bulk modulus of 117 GPa. Each 1% of volume changes a by 0.30%, b by 0.30% and c by 0.40%.", "The r²SCAN gap changes by +127 meV when squeezed and by −124 meV when stretched, so dE/d ln V is −6.29 eV and dE/dP is 53.9 meV per GPa.", "The gap stays direct, so the least direct gap has nearly the same slope."]}, "run_times": {"this_property": ["r²SCAN relaxation in a fixed cell, 6 runs (20 atoms, 180 k-points): from 6 s (2 steps) to 54 s (4 steps) on 16 vCPUs, summing to 1.7 min.", "r²SCAN single point with band energies, 3 runs (20 atoms, 36 k-points, bands at 54 k-points): 8 to 11 s each on 16 vCPUs (Intel Xeon), summing to 28 s.", "Together these used 34 vCPU-minutes."]}}